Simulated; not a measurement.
{"formula": "NiRhO2", "space_group": "R-3m", "property": "magnetic ground state among collinear orders", "method": {"name": "r²SCAN+U (U = 2.4 eV on Ni)", "program": "dft", "known_error": "On oxides and halides with a U in our tests, it told rightly whether a magnet has a net moment or is an antiferromagnet in 158 of 184, missed measured ordered moments by 0.3 μB on average, and gave an order to 10 of 11 that really have none. Its competing phases and elements may have used one too. Put on one zero, their energies agreed within 0.13 meV per atom in nine of ten, but about one magnetic run in fifty ended in another state."}, "notes": ["The moments are spins alone, and a site's is that within a sphere whose radius is about 0.4 of its atom's shortest bond. That holds only a third to three quarters of a 4d or 5d ion's spin.", "The polarisation is averaged over about 0.1 eV.", "Moments that are too large can reverse the polarisation's sign, as they do in iron."], "caution": "Some of these results are doubtful; see the notes after them.", "values": {"magnetic_order": "ferrimagnetic", "kind_of_order_is_decided_in_this_method": true, "net_moment_μB_per_formula_unit": 0.23, "magnetisation_T": 0.062, "site_moments_μB": {"Ni": 1.42, "Rh": -0.79, "O": -0.11}, "spin_polarisation_at_fermi_level_percent": 81, "list_of_orders": [{"order": "the ground state's order (spins opposed in none of the Ni–Ni pairs at 2.88 Å, all of the Ni–Rh pairs at 3.41 Å and none of the Ni–Ni pairs at 4.99 Å)", "energy_meV_per_magnetic_atom": 0}, {"order": "spins opposed in 2/3 of the Ni–Ni pairs at 2.88 Å, 2/3 of the Ni–Rh pairs at 3.41 Å and 1/3 of the Ni–Ni pairs at 4.99 Å (0.6 μB on Rh)", "energy_meV_per_magnetic_atom": 76}, {"order": "spins opposed in 2/3 of the Ni–Ni pairs at 2.88 Å and 2/3 at 4.99 Å (no moment on Rh)", "energy_meV_per_magnetic_atom": 85}]}, "structure": {"cell": {"a": 2.883, "c": 17.864}, "sites": [["Ni", "3a", 0, 0, 0], ["Rh", "3b", 0, 0, 0.5], ["O", "6c", 0, 0, 0.3935]], "relaxed_in": "r²SCAN+U (U = 2.4 eV on Ni)", "starting_structure": "a calculated one from the Alexandria database"}, "ground_state": {"method": "r²SCAN+U", "program": "dft", "energy_above_hull_meV_per_atom": 135}, "notes_on_the_results": {"notes": ["By their coarse meshes of k-points, the list's energies can be several meV off.", "Spins are parallel out to 2.88 Å, and opposed in all of the Ni–Rh pairs at 3.41 Å and in all at 4.47 Å.", "This is the lowest state found from 11 collinear starts. The list's distances and energies, per Ni or Rh atom, are from rougher runs with fewer k-points, on the structure relaxed from parallel spins. Some spins of a parallel start turned over by themselves, so there is no relaxed parallel state to compare with. The list leaves out further states, from +88 up.", "The electrons with a U may settle in several states, and this is the lowest that a search found in this cell.", "The crystal comes out as a metal with its U, which suits insulators: a U favours moments, and an order of charges or orbitals that would open a gap can be missed.", "The ground state leaves out spin–orbit coupling, which is strong on Rh, and can change or remove the moments, and with them the order and any gap."]}}